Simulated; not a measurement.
{"material": "A stack of MoS₂, WS₂ and WS₂, from the bottom, stacked as AbA BaB CbC", "series": ["A stack of MoS₂, WS₂ and WS₂, from the bottom: the stacking changes"], "method": "Plane-wave PAW DFT in VASP, with static nuclei and a dipole correction, for a free-standing stack. It's relaxed in r²SCAN+rVV10 at 380 eV and 12×12 k-points, and again in each of rev-vdW-DF2, optB86b-vdW and LDA, on that method's own lattice. The layers are strained to one lattice, at which their tensions cancel, so there is no moiré. HSE06-D3(BJ) gives single points on the r²SCAN+rVV10 structures, at 350 eV and 9×9 k-points. Levels are generalised Kohn–Sham ones, on the mesh and the lines of symmetry, or for HSE06 on its mesh and at the main method's edges and valleys. Spin–orbit coupling is left out unless it's named, and starts with spin were tried in r²SCAN+rVV10. Each layer's type of structure is assumed, and it may never have been made in that form. The stacking is chosen, and keeps its threefold symmetry. It needn't be the lowest. The FFT grids are set by hand, so that compared runs share them, and VASP warns wherever one is under its accurate size.", "definitions": "A stacking's letters are its planes' sites from the bottom, with capitals for the anions and a space between layers. Two layers are parallel if the sites run the same way from the first plane of each to its second. The binding energy is against the layers alone on the same lattice, per area of one interface, and a spacing is between the facing planes of atoms. The potential's step is the electrostatic potential in the vacuum above less that below, and so is positive where the dipole points up. An electron's vacuum level is that much higher below than above. The polarisation is the dipole per area, which is ε₀ times the step. The moved electrons are those that cross the middle of a gap as the layers are put together.", "known_errors": ["Against measurements, r²SCAN+rVV10's mean absolute error, as a share of their mean, is 16% for the steps of BN's and four dichalcogenides' parallel stacks of 2 to 6 layers (chiefly Wang et al., arXiv:2108.07659, and Cao et al., arXiv:2407.20303; 14 values, mostly too low; 18% in changes between like cases, with 13 of 16 the right way; mark met); 0.3% for hexagonal layers' lattice constants, against their bulk crystals' (11 values, mostly too high; 2.2% in changes between like cases, with 53 of 53 the right way; mark met); 1.6% for the distances between layers' middles, against their bulk crystals' (13 values, mostly too high; 3.4% in changes between like cases, with 67 of 67 the right way; mark met). The marks are our own, and were set beforehand.", "r²SCAN+rVV10's steps are 10% off measured ones in bilayers and 20% in thicker stacks, for BN and dichalcogenides. It puts MoS₂'s above those of WS₂, MoSe₂ and WSe₂, where the one study of all four puts it lowest.", "The LDA has no long-range dispersion. Its binding energies in an early sample of bilayers differ from r²SCAN+rVV10's by 34% (144 cases, mostly below, and 50% at worst).", "Band edges and gaps weren't checked against measurements. These methods' gaps, HSE06's included, are usually under a free layer's quasiparticle gap."], "layers": [{"layer": "MoS₂", "structure": "trigonal prismatic (H)", "r²SCAN+rVV10": {"own_lattice_constant_A": 3.171, "strain_percent": 0.05, "size_of_its_own_step_V": 0.0}}, {"layer": "WS₂", "structure": "trigonal prismatic (H)", "r²SCAN+rVV10": {"own_lattice_constant_A": 3.173, "strain_percent": -0.02, "size_of_its_own_step_V": 0.0}}], "each_layer_against_the_one_below": ["antiparallel", "parallel"], "lattice_constant_A": {"r²SCAN+rVV10": 3.173, "rev-vdW-DF2": 3.168, "optB86b-vdW": 3.166, "LDA": 3.127}, "binding_energy_meV_per_A2": {"r²SCAN+rVV10": 22.12, "LDA": 12.44}, "spacings_from_the_bottom_A": {"r²SCAN+rVV10": [3.127, 3.129], "rev-vdW-DF2": [3.052, 3.051], "optB86b-vdW": [3.067, 3.069], "LDA": [2.931, 2.942]}, "potential's_step_mV": {"r²SCAN+rVV10": 85.4, "rev-vdW-DF2": 96.1, "optB86b-vdW": 91.3, "LDA": 119.6, "HSE06-D3(BJ)": 72.5}, "methods_agree_on_its_sign": "yes", "polarisation_pC_per_m": {"r²SCAN+rVV10": 0.756, "rev-vdW-DF2": 0.851, "optB86b-vdW": 0.808, "LDA": 1.059, "HSE06-D3(BJ)": 0.642}, "electrons_moved_up_across_each_gap_1e12_per_cm2": {"r²SCAN+rVV10": [-0.98, -1.61]}, "gap_eV": {"r²SCAN+rVV10": 1.081, "rev-vdW-DF2": 1.074, "rev-vdW-DF2 with spin–orbit coupling": 1.053, "optB86b-vdW": 1.097, "LDA": 1.017, "HSE06": 1.45}, "valence_and_conduction_edges_against_the_vacuum_above_eV": {"r²SCAN+rVV10": [-5.386, -4.305], "rev-vdW-DF2": [-5.409, -4.335], "rev-vdW-DF2 with spin–orbit coupling": [-5.403, -4.35], "optB86b-vdW": [-5.383, -4.286], "LDA": [-5.316, -4.299], "HSE06": [-5.602, -4.151]}, "their_places": {"r²SCAN+rVV10": ["Γ, with 15%, 62% and 24% on the layers from the bottom", "K, with 100%, 0% and 0% on the layers from the bottom"], "rev-vdW-DF2 with spin–orbit coupling": ["Γ, with 16%, 62% and 22% on the layers from the bottom", "0.53 of the way from Γ to K, with 39%, 40% and 21% on the layers from the bottom"], "HSE06": ["Γ, with 13%, 62% and 25% on the layers from the bottom", "K, with 100%, 0% and 0% on the layers from the bottom"]}, "r²SCAN+rVV10_structure": {"cell_A": [[2.7476, -1.5863, 0.0], [2.7476, 1.5863, 0.0], [0.0, 0.0, 30.0]], "fractional_positions": {"S": "0.0000 0.0000 0.2395; 0.0000 0.0000 0.3433; 0.3333 0.3333 0.4476; 0.3333 0.3333 0.5519; 0.6667 0.6667 0.6562; 0.6667 0.6667 0.7606", "Mo": "0.3333 0.3333 0.2914", "W": "0.0000 0.0000 0.4998; 0.3333 0.3333 0.7084"}}, "run_times": ["r²SCAN+rVV10 relaxation in VASP, 8 runs (3 atoms): 62 to 117 s each on 8 vCPUs (AMD EPYC, Intel Xeon).", "r²SCAN+rVV10 relaxation in VASP, 5 runs (3 to 9 atoms): 91 to 419 s each on 16 vCPUs (AMD EPYC).", "r²SCAN+rVV10 single point and bands in VASP (9 atoms): 432 s on 16 vCPUs (AMD EPYC).", "rev-vdW-DF2 relaxation in VASP, 11 runs (3 to 9 atoms): 29 to 123 s each on 8 vCPUs (AMD EPYC, Intel Xeon).", "rev-vdW-DF2 single point and bands in VASP (9 atoms): 176 s on 16 vCPUs (AMD EPYC).", "rev-vdW-DF2 single point and bands with spin–orbit coupling in VASP (9 atoms): 894 s on 32 vCPUs (AMD EPYC).", "optB86b-vdW relaxation in VASP, 11 runs (3 to 9 atoms): 37 to 200 s each on 8 vCPUs (AMD EPYC, Intel Xeon).", "optB86b-vdW single point and bands in VASP (9 atoms): 126 s on 16 vCPUs (AMD EPYC).", "LDA relaxation in VASP, 11 runs (3 to 9 atoms): 23 to 175 s each on 8 vCPUs (AMD EPYC, Intel Xeon).", "LDA single point and bands in VASP (9 atoms): 127 s on 16 vCPUs (AMD EPYC).", "r²SCAN+rVV10 single points with spin in VASP (9 atoms): 617 s on 16 vCPUs (Intel Xeon).", "r²SCAN+rVV10 single points of the layers, together and alone, in VASP (9 atoms): 231 s on 16 vCPUs (AMD EPYC).", "HSE06-D3(BJ) single point in VASP (9 atoms): 3,595 s on 32 vCPUs (AMD EPYC)."]}